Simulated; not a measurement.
{"formula": "MgZr2Co2", "space_group": "Immm", "property": "magnetic ground state among collinear orders", "method": {"name": "r²SCAN", "program": "dft", "known_error": "On metals of V to Ni other than oxides and halides in our tests, it told rightly whether a magnet has a net moment or is an antiferromagnet in 82 of 96, made strong magnets' net moments 14% too large on average, and gave moments to 13 of 22 that have no magnetic order. Its competing phases and elements may have used any of our builds. Put on one zero, their energies agreed within 0.13 meV per atom in nine of ten, but about one magnetic run in fifty ended in another state."}, "notes": ["The moments are spins alone, and a site's is that within a sphere whose radius is about 0.4 of its atom's shortest bond.", "r²SCAN puts the magnetic metals Cr, Fe and Co too low in energy beside many of their compounds, so one that has been made can seem unstable, most of all where that element is among its competing phases.", "Plain r²SCAN's moments in the antiferromagnetic metals that we tested were about right where the measured ones are large, but 1 to 2 μB too high where those are about 2 μB or less. Plain r²SCAN also gives moments, small or large, to many metals that have no magnetic order."], "caution": "Some of these results are doubtful; see the notes after them.", "values": {"magnetic_order": "antiferromagnetic", "kind_of_order_is_decided_in_this_method": true, "net_moment_μB_per_formula_unit": 0.0, "site_moments_μB": {"Zr": [0.07, -0.07], "Co": [0.97, -0.97]}, "list_of_orders": [{"order": "the ground state's order (spins opposed in none of the Co–Co pairs at 2.21 Å, none at 3.07 Å, all at 4.29 Å and none at 4.35 Å)", "energy_meV_per_magnetic_atom": -11.6}, {"order": "spins opposed in none of the Co–Co pairs at 2.21 Å, none at 3.07 Å, half at 4.29 Å and none at 4.35 Å", "energy_meV_per_magnetic_atom": -9.9}, {"order": "spins opposed in none of the Co–Co pairs at 2.21 Å, all at 3.07 Å, half at 4.29 Å and none at 4.35 Å", "energy_meV_per_magnetic_atom": -4.9}, {"order": "parallel spins", "energy_meV_per_magnetic_atom": 0}, {"order": "spins opposed in all of the Co–Co pairs at 2.21 Å, none at 3.07 Å, half at 4.29 Å and none at 4.35 Å (0.3 μB on Co)", "energy_meV_per_magnetic_atom": 70}]}, "structure": {"cell": {"a": 4.337, "b": 5.301, "c": 7.369}, "sites": [["Mg", "2a", 0, 0, 0], ["Zr", "4j", 0.5, 0, 0.2887], ["Co", "4h", 0, 0.2089, 0.5]], "relaxed_in": "r²SCAN", "starting_structure": "a calculated one from the Alexandria database"}, "ground_state": {"method": "r²SCAN", "program": "dft", "energy_above_hull_meV_per_atom": 144}, "notes_on_the_results": {"notes": ["By their coarse meshes of k-points, the list's energies can be several meV off.", "Spins are parallel out to 3.09 Å, and opposed in all of the Co–Co pairs at 4.30 Å and in none at 4.34 Å. The spins form alternating (001) layers, 3.7 Å apart.", "This is the lowest state found from 12 collinear starts. The list's distances and energies, per Co, are from rougher runs with fewer k-points, on the structure relaxed from parallel spins. With the two compared states relaxed and with the full k-points, this state lies 11.9 meV per Co below parallel spins. The list leaves out further states, from +0.8 up."]}}